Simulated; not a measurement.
{"material": "amorphous SiO₂/largely crystalline HfO₂ with an oxide layer of 75% Ge and 25% Ba", "family": "dipole layers between amorphous silica and largely crystalline hafnia", "design": {"dopant": "Ba", "codopant": "Ge", "share": 75}, "added_cations_1e14_per_cm2": {"Ba": 1.81, "Ge": 5.44}, "method": "Learned potentials made this structure. NEP89 quenched the two films, and PET-MAD relaxed them, and then, with every mass set to 25 u, melted the middle of the stack at 5000 K, held it at 3200 K for 4.5 ps, cooled it to 1400 K in 9 ps and then to 100 K, and relaxed it. r²SCAN at 500 eV (PAW, Γ point, dipole correction) then relaxed it for up to 12 steps, towards 0.12 eV/Å. Atoms tagged 0 stayed where the potentials put them, and those tagged 2 moved as one body. The undoped stacks' and crystalline oxides' values were calculated beforehand in the DFT code, with the same PAW files. A threshold shift is the vacuum step of a blank, which is the same stack with a layer of HfO₂, less this stack's.", "check_against_measurements": "This method missed its check: for six elements, differences between mean shifts were 0.32 V off, where 0.25 was allowed and predicting no change gives 0.44. That supports a large change's direction, and not its size. The other quantities are unchecked. No measured shift was compared for Ba. No measured shift was compared for Ge.", "limits": "There is no silicon channel, gate metal or fixed charge, and the layer was put at the interface by hand. The potentials have no explicit long-range electrostatics. PET-MAD's energies favour large dipoles more than r²SCAN's do, so it probably exaggerates differences between layers. The slab's free faces can set its gap. The melt's height is fixed by an assumed volume for each oxide, which the added thickness mostly repeats.", "note": "This is one small glass. Its step scatters from glass to glass by 0.6 to 1.2 V, depending on the layer, so only the mean of many is a prediction. A state's shares are as the DFT code divides it among the atoms, and another division would give other shares.", "zero_of_the_shifts": "The blank only adds HfO₂ to HfO₂, which should shift nothing, yet its vacuum step lies 0.26 ± 0.05 V from that of the stack with no layer, for an unknown cause. So the zero of these shifts is unsure by about that much, and those from the blank were mostly more negative than the measured ones.", "threshold_shift_of_all_cells_V": {"mean": -0.513, "standard_error": 0.077, "cells": 126, "mean_from_the_stack_with_no_layer": -0.243}, "r2SCAN": {"vacuum_step_hafnia_less_silica_eV": -1.143, "slab_gap_eV": 4.376, "highest_filled_state_shares": {"O": 0.96, "Si": 0.01, "Hf": 0.02, "Ge": 0.02, "Ba": 0.0}, "lowest_empty_state_shares": {"O": 0.6, "Si": 0.06, "Hf": 0.12, "Ge": 0.2, "Ba": 0.02}, "threshold_shift_V": -0.285, "largest_force_left_eV_per_angstrom": 0.099, "dopants": {"Ba": {"effective_coordination_number": 6.98, "oxygen_bond_angstrom": 2.835, "share_of_its_oxygens_on_Si": 0.47, "share_of_its_oxygens_on_Hf": 0.4}, "Ge": {"effective_coordination_number": 4.13, "oxygen_bond_angstrom": 1.779, "share_of_its_oxygens_on_Si": 0.26, "share_of_its_oxygens_on_Hf": 0.65}}, "Si_O_Si_bridges": 44, "oxygens_on_one_Si": 8, "O_O_bonds": 0}, "structure_from_the_learned_potentials": {"cell_angstrom": [10.5, 10.5, 29.0], "elements": "O Si Si Si O O O Si O O O Si Si O Si O Si Si Si O Si O O Si O O O Si Si O O O O O Si O O Si O O Si O O O O Si O O Si O O O O Si O Si O O O Si Si O O Si O O O O O O O O O O O O O O O Hf O O O Hf O O O Hf O O Hf O Hf O O O O Hf O O O Hf O O Hf O O Hf Hf Hf O O O Hf O Hf O O O O O Hf Hf Hf Hf O O O Hf Hf O O Hf O O O Hf Hf Hf O Hf O O O O O O O O Ge O O Ge O Ge Ge Ge Ba O O O O Ge O O Ba", "tags": "0011110000011011100100011010011000111010011111001101010011111000110111101221211111121212122121112112222112212112212122121212211112221222112122211111111111111111111111", "positions_angstrom": [[3.377, 3.662, 5.8], [4.443, 4.417, 6.784], [7.215, 6.604, 8.959], [2.981, 2.465, 13.562], [5.392, 0.15, 13.51], [7.95, 6.951, 12.213], [4.053, 10.207, 8.248], [3.452, 9.07, 7.245], [10.32, 10.194, 5.613], [0.429, 7.787, 6.896], [9.6, 4.135, 7.111], [5.511, 9.712, 12.187], [4.794, 0.363, 9.511], [0.727, 4.237, 5.156], [4.458, 0.215, 14.903], [4.024, 1.748, 9.658], [0.887, 7.797, 11.34], [1.226, 7.245, 8.245], [0.24, 4.218, 8.23], [5.282, 0.637, 16.232], [5.361, 7.169, 6.728], [0.87, 9.965, 8.068], [9.397, 2.346, 5.122], [9.094, 7.501, 11.204], [0.839, 1.237, 9.92], [4.699, 8.564, 6.341], [8.142, 1.982, 10.793], [9.644, 3.925, 5.524], [10.428, 0.563, 8.743], [10.043, 8.795, 11.57], [9.023, 0.007, 9.447], [4.219, 6.012, 6.661], [7.773, 5.666, 7.755], [6.551, 6.678, 5.736], [1.346, 2.287, 11.061], [4.669, 4.365, 15.416], [9.906, 3.741, 9.532], [0.819, 9.331, 6.568], [3.668, 9.336, 14.999], [2.749, 7.837, 8.083], [1.814, 3.294, 6.002], [8.447, 7.467, 9.675], [2.208, 1.744, 12.318], [3.287, 6.778, 14.565], [6.254, 5.077, 12.84], [3.551, 7.313, 12.984], [6.019, 4.172, 6.391], [0.948, 5.666, 8.341], [7.689, 0.475, 10.296], [6.402, 0.576, 9.289], [9.992, 1.498, 7.49], [2.167, 7.943, 12.312], [1.41, 1.772, 5.592], [3.767, 3.314, 9.708], [2.364, 9.515, 6.117], [7.235, 5.285, 6.246], [4.875, 8.222, 12.627], [2.244, 3.453, 10.317], [1.037, 7.846, 9.743], [9.206, 3.213, 10.909], [7.304, 5.536, 11.717], [4.112, 3.984, 8.308], [5.928, 7.349, 8.256], [10.37, 1.303, 5.908], [6.686, 5.755, 10.238], [0.001, 2.838, 11.801], [1.483, 3.366, 7.6], [7.068, 9.999, 11.53], [4.567, 10.073, 10.909], [8.457, 4.413, 11.675], [4.857, 4.014, 10.644], [8.346, 4.826, 5.129], [3.313, 1.446, 18.192], [3.401, 5.28, 22.06], [10.4, 0.029, 22.057], [8.697, 1.457, 20.141], [6.9, 7.808, 21.87], [7.916, 5.592, 16.243], [4.429, 2.988, 13.031], [3.42, 8.135, 19.756], [10.348, 4.287, 18.156], [1.625, 3.972, 19.932], [2.977, 7.014, 18.175], [10.401, 3.806, 23.446], [1.682, 9.27, 19.694], [8.649, 2.512, 23.817], [5.089, 3.953, 20.176], [1.651, 1.143, 22.34], [1.6, 1.411, 20.136], [5.15, 7.765, 23.825], [3.401, 3.805, 23.442], [1.809, 8.856, 16.814], [5.152, 1.142, 22.34], [0.727, 0.39, 15.89], [1.607, 6.71, 20.242], [6.72, 4.565, 18.448], [3.399, 2.554, 21.856], [8.517, 0.256, 18.479], [5.15, 9.231, 20.03], [1.654, 4.953, 23.876], [3.401, 0.027, 22.054], [8.651, 6.398, 22.357], [1.65, 2.512, 23.81], [5.115, 1.442, 20.157], [1.608, 5.472, 18.453], [8.651, 10.209, 23.874], [10.402, 5.282, 22.064], [6.935, 8.239, 19.796], [10.4, 9.062, 23.452], [1.774, 0.103, 18.176], [1.83, 5.375, 16.335], [5.151, 2.511, 23.812], [10.393, 2.558, 21.859], [8.705, 5.485, 18.526], [5.151, 4.952, 23.875], [10.403, 8.083, 19.728], [10.392, 7.809, 21.871], [8.648, 7.766, 23.832], [6.86, 1.758, 18.242], [6.899, 2.556, 21.857], [5.818, 8.026, 15.752], [8.65, 1.145, 22.342], [6.879, 2.957, 19.83], [5.153, 6.394, 22.353], [6.902, 3.804, 23.445], [8.698, 9.25, 20.002], [5.139, 6.636, 20.037], [8.662, 3.977, 19.961], [5.209, 0.343, 18.376], [3.401, 9.061, 23.449], [6.903, 5.281, 22.062], [1.652, 10.208, 23.871], [10.427, 2.861, 19.717], [5.15, 10.207, 23.872], [1.648, 7.766, 23.824], [8.653, 4.954, 23.878], [3.786, 7.945, 16.427], [3.329, 2.787, 19.762], [6.901, 9.06, 23.451], [10.171, 9.501, 17.973], [1.651, 6.395, 22.354], [6.902, 0.027, 22.057], [3.398, 7.805, 21.868], [8.682, 6.672, 20.232], [8.557, 0.705, 16.474], [3.797, 9.403, 17.973], [3.519, 4.408, 18.386], [6.868, 9.677, 18.278], [10.402, 6.468, 11.538], [6.679, 6.791, 16.59], [9.908, 8.071, 15.206], [3.628, 5.862, 12.239], [0.198, 9.131, 16.214], [2.2, 3.814, 14.114], [10.008, 1.642, 16.246], [4.707, 4.509, 12.276], [3.098, 4.922, 15.248], [10.116, 5.53, 14.693], [3.328, 1.391, 14.685], [0.06, 1.602, 18.044], [5.102, 6.281, 17.307], [10.392, 6.766, 18.23], [5.056, 5.25, 18.834], [7.465, 7.204, 18.137], [9.642, 3.078, 15.442], [6.741, 2.923, 15.778]]}, "structure_after_r2SCAN": {"cell_angstrom": [10.5, 10.5, 29.0], "elements": "O Si Si Si O O O Si O O O Si Si O Si O Si Si Si O Si O O Si O O O Si Si O O O O O Si O O Si O O Si O O O O Si O O Si O O O O Si O Si O O O Si Si O O Si O O O O O O O O O O O O O O O Hf O O O Hf O O O Hf O O Hf O Hf O O O O Hf O O O Hf O O Hf O O Hf Hf Hf O O O Hf O Hf O O O O O Hf Hf Hf Hf O O O Hf Hf O O Hf O O O Hf Hf Hf O Hf O O O O O O O O Ge O O Ge O Ge Ge Ge Ba O O O O Ge O O Ba", "tags": "0011110000011011100100011010011000111010011111001101010011111000110111101221211111121212122121112112222112212112212122121212211112221222112122211111111111111111111111", "positions_angstrom": [[3.377, 3.662, 5.8], [4.443, 4.417, 6.784], [7.203, 6.595, 8.951], [2.935, 2.343, 13.36], [5.331, 0.158, 13.371], [7.9, 6.9, 12.184], [4.053, 10.207, 8.248], [3.452, 9.07, 7.245], [10.32, 10.194, 5.613], [0.429, 7.787, 6.896], [9.6, 4.135, 7.111], [5.512, 9.696, 12.075], [4.812, 0.415, 9.464], [0.727, 4.237, 5.156], [4.298, 0.134, 14.669], [4.098, 1.814, 9.654], [0.815, 7.862, 11.277], [1.226, 7.245, 8.245], [0.24, 4.218, 8.23], [5.12, 0.498, 15.997], [5.361, 7.169, 6.728], [0.87, 9.965, 8.068], [9.397, 2.346, 5.122], [9.03, 7.513, 11.2], [0.841, 1.241, 9.871], [4.699, 8.564, 6.341], [8.147, 1.972, 10.78], [9.644, 3.925, 5.524], [10.428, 0.563, 8.743], [9.963, 8.824, 11.542], [9.028, 0.001, 9.426], [4.219, 6.012, 6.661], [7.773, 5.666, 7.755], [6.551, 6.678, 5.736], [1.351, 2.271, 11.0], [4.518, 4.645, 14.52], [9.905, 3.729, 9.518], [0.819, 9.331, 6.568], [3.478, 9.272, 14.632], [2.749, 7.837, 8.083], [1.814, 3.294, 6.002], [8.391, 7.497, 9.674], [2.177, 1.546, 12.173], [2.946, 6.821, 14.336], [6.331, 4.927, 12.813], [3.497, 7.387, 12.814], [6.019, 4.172, 6.391], [0.948, 5.666, 8.341], [7.693, 0.475, 10.251], [6.423, 0.595, 9.235], [9.992, 1.498, 7.49], [2.16, 8.059, 12.12], [1.41, 1.772, 5.592], [3.814, 3.383, 9.766], [2.364, 9.515, 6.117], [7.235, 5.285, 6.246], [4.884, 8.213, 12.491], [2.249, 3.449, 10.311], [0.942, 7.894, 9.688], [9.222, 3.19, 10.891], [7.29, 5.464, 11.666], [4.112, 3.984, 8.308], [5.928, 7.349, 8.256], [10.37, 1.303, 5.908], [6.707, 5.679, 10.185], [0.02, 2.813, 11.77], [1.483, 3.366, 7.6], [7.074, 9.979, 11.465], [4.572, 10.073, 10.818], [8.518, 4.411, 11.664], [4.791, 4.122, 10.765], [8.346, 4.826, 5.129], [3.066, 1.347, 17.817], [3.138, 5.178, 21.66], [10.137, -0.072, 21.657], [8.457, 1.362, 19.743], [6.636, 7.706, 21.47], [7.68, 5.468, 15.862], [4.406, 2.773, 12.841], [3.149, 8.04, 19.381], [10.102, 4.184, 17.75], [1.373, 3.88, 19.538], [2.745, 6.906, 17.793], [10.138, 3.704, 23.046], [1.407, 9.171, 19.286], [8.386, 2.411, 23.417], [4.827, 3.863, 19.79], [1.387, 1.041, 21.939], [1.336, 1.321, 19.737], [4.886, 7.663, 23.425], [3.138, 3.703, 23.042], [1.573, 8.754, 16.419], [4.889, 1.04, 21.94], [0.495, 0.285, 15.507], [1.351, 6.613, 19.84], [6.457, 4.453, 18.047], [3.136, 2.452, 21.456], [8.261, 0.16, 18.082], [4.897, 9.123, 19.66], [1.391, 4.851, 23.476], [3.137, -0.075, 21.654], [8.387, 6.296, 21.957], [1.386, 2.41, 23.41], [4.863, 1.362, 19.788], [1.352, 5.366, 18.071], [8.388, 10.107, 23.473], [10.138, 5.18, 21.664], [6.693, 8.131, 19.404], [10.136, 8.96, 23.052], [1.525, 0.008, 17.768], [1.612, 5.202, 15.962], [4.887, 2.41, 23.412], [10.13, 2.456, 21.458], [8.45, 5.382, 18.115], [4.888, 4.85, 23.475], [10.143, 7.987, 19.326], [10.128, 7.707, 21.471], [8.384, 7.664, 23.432], [6.625, 1.655, 17.874], [6.636, 2.454, 21.457], [5.575, 7.937, 15.403], [8.387, 1.044, 21.942], [6.626, 2.87, 19.442], [4.889, 6.292, 21.953], [6.639, 3.703, 23.045], [8.456, 9.155, 19.602], [4.875, 6.535, 19.613], [8.409, 3.886, 19.551], [4.97, 0.231, 18.064], [3.137, 8.959, 23.049], [6.639, 5.179, 21.662], [1.388, 10.106, 23.47], [10.172, 2.76, 19.317], [4.886, 10.106, 23.471], [1.384, 7.664, 23.424], [8.389, 4.852, 23.477], [3.562, 7.889, 16.11], [3.072, 2.691, 19.37], [6.637, 8.958, 23.051], [9.903, 9.385, 17.546], [1.387, 6.293, 21.954], [6.638, -0.074, 21.657], [3.135, 7.704, 21.468], [8.415, 6.578, 19.821], [8.298, 0.632, 16.078], [3.525, 9.324, 17.634], [3.27, 4.282, 17.97], [6.625, 9.567, 17.913], [10.372, 6.51, 11.515], [6.419, 6.654, 16.181], [9.697, 7.966, 14.771], [3.656, 5.917, 12.155], [-0.034, 9.018, 15.805], [2.098, 3.72, 13.754], [9.772, 1.534, 15.84], [4.657, 4.493, 12.507], [2.853, 4.981, 14.802], [9.867, 5.413, 14.295], [3.196, 1.355, 14.583], [-0.189, 1.508, 17.636], [4.826, 6.084, 16.838], [10.143, 6.665, 17.828], [4.797, 5.14, 18.43], [7.168, 7.076, 17.741], [9.366, 2.952, 15.014], [6.569, 2.761, 15.341]]}, "run_times": ["melt and quench of 2 cells with the learned potential PET-MAD, 64 runs (166 atoms): 2,185 to 6,612 s each on 4 vCPUs (AMD EPYC, Intel Xeon).", "r²SCAN relaxation, 128 runs (166 atoms): 106 to 1,053 s each on 16 vCPUs (AMD EPYC, Intel Xeon).", "HSE06 single point, 4 runs (166 atoms): 388 to 528 s each on 16 vCPUs (AMD EPYC)."]}